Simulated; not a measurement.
{"formula": "Li2W(PO4)2", "space_group": "P2_1/c", "property": "Bader charges", "method": {"name": "r²SCAN+U (U = 3 eV on W), with Bader's analysis of the density", "program": "our DFT code", "known_error": "In our tests on over 100 crystals, our DFT code's and VASP's mean charges of an element differed by 0.01 e in the median, and by about 0.3 e at most, in perchlorates, where our DFT code's match a calculation with all the electrons."}, "notes": ["Sites are numbered by element in the order of the structure's list, and are given only where an element's atoms differ by 0.05 e or more.", "A Bader charge is not an oxidation state: in a salt it's usually smaller, and in an alloy it also counts how the atoms share the space.", "Our own script averages the atoms' charges, and gives any maximum of the density on a bond between two like atoms of a non-metal or metalloid to those atoms.", "The values leave out spin–orbit coupling.", "The remaining notes are on the crystal's structure and ground state.", "The gap in r²SCAN+U may be too narrow, but a U on Mo or W can also open a gap in a crystal that is really a metal.", "The magnetic orders were compared without spin–orbit coupling, which is strong on W, and can change which is lowest.", "r²SCAN+U can choose the wrong magnetic order, or give one to a crystal that really has none."], "caution": "The crystal's structure or ground state is in some doubt; see the notes after the results.", "structure": {"cell": {"a": 5.07, "b": 7.934, "c": 8.959, "beta": 122.21}, "sites": [["Li", "4e", 0.0157, 0.1277, 0.4121], ["W", "2a", 0, 0, 0], ["P", "4e", 0.3363, 0.195, 0.801], ["O", "4e", 0.1926, 0.0721, 0.6529], ["O", "4e", 0.2036, 0.123, 0.2368], ["O", "4e", 0.2714, 0.157, 0.9474], ["O", "4e", 0.3016, 0.6957, 0.6108]], "relaxed_in": "r²SCAN+U (U = 3 eV on W)", "starting_structure": "a calculated one from the Alexandria database"}, "values": {"mean_charges_e": {"Li": 0.91, "W": 2.62, "P": 3.89, "O": -1.53}, "charges_of_unlike_sites_e": {"O1": -1.6, "O2": -1.49, "O3": -1.53, "O4": -1.49}, "mean_basin_volumes_Å3": {"Li": 3.0, "W": 11.6, "P": 2.8, "O": 15.7}}, "ground_state": {"method": "r²SCAN+U", "program": "our DFT code", "energy_above_hull_meV_per_atom": 5, "magnetic_order": "ferromagnetic"}, "notes_on_the_results": {"notes": ["The basins leave out 2% of the cell, where the density is under 0.001 electrons per bohr³.", "The remaining notes are on the crystal's structure and ground state.", "Learned potentials relaxed some other structures of this formula and put them higher, and DFT didn't calculate them, so one may still be lower."]}, "run_times": {"this_property": ["Our DFT code, r²SCAN+U single point with Bader charges (26 atoms, 192 k-points, spin-polarised): 1.8 min on 16 vCPUs (AMD EPYC)."]}}